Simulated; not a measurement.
{"formula": "C14H14N4O2", "space_group": "P-1", "property": "spin–orbit splittings at the band edges", "method": {"name": "r²SCAN with spin–orbit coupling", "program": "dft", "known_error": "In our tests on 11 semiconductors with no atom heavier than tellurium, r²SCAN's split-off energies were typically 5% under the measured ones (in Carrier and Wei, arXiv:cond-mat/0403409), while its gaps are usually too narrow, and its spin splittings have had only one test against measurement (Sakano et al., arXiv:1205.3005)."}, "notes": ["The bands, and so the gap, were made self-consistent with spin–orbit coupling, with no atom moved.", "The crystal has an inversion, which with time reversal keeps every level twofold, so no band's spins are split.", "Coordinates of k are in the reciprocal axes of the conventional cell.", "The remaining notes are on the crystal's structure and ground state.", "In a crystal of molecules, the gap in r²SCAN+rVV10 was typically 35 to 45% narrower than by G₀W₀ in our tests."], "structure": {"cell": {"a": 7.417, "b": 8.366, "c": 10.106, "alpha": 76.84, "beta": 89.38, "gamma": 81.74}, "sites": [["C", "2i", -0.0017, 0.172, 0.1326], ["C", "2i", 0.04, 0.3233, 0.9077], ["C", "2i", 0.1046, 0.6533, 0.3248], ["C", "2i", 0.1845, 0.391, 0.9493], ["C", "2i", 0.1896, 0.1944, 0.3184], ["C", "2i", 0.2221, 0.8352, 0.0435], ["C", "2i", 0.2392, 0.3568, 0.0891], ["C", "2i", 0.241, 0.4934, 0.8302], ["C", "2i", 0.2901, 0.9181, 0.4772], ["C", "2i", 0.3119, 0.0303, 0.3552], ["C", "2i", 0.4044, 0.7671, 0.5117], ["C", "2i", 0.4524, 0.991, 0.2701], ["C", "2i", 0.4336, 0.1597, 0.6956], ["C", "2i", 0.4584, 0.2732, 0.5751], ["H", "2i", 0.0834, 0.5732, 0.4229], ["H", "2i", 0.0712, 0.7824, 0.3313], ["H", "2i", 0.0646, 0.1916, 0.3758], ["H", "2i", 0.1848, 0.949, 0.5464], ["H", "2i", 0.2009, 0.8828, 0.1346], ["H", "2i", 0.2463, 0.6273, 0.2971], ["H", "2i", 0.2597, 0.2924, 0.3388], ["H", "2i", 0.2547, 0.9327, 0.9598], ["H", "2i", 0.3325, 0.7306, 0.0615], ["H", "2i", 0.3515, 0.5663, 0.8202], ["H", "2i", 0.3243, 0.1875, 0.7624], ["H", "2i", 0.3854, 0.6803, 0.6063], ["H", "2i", 0.3705, 0.3916, 0.5498], ["H", "2i", 0.4742, 0.0799, 0.177], ["O", "2i", 0.0768, 0.9276, 0.7859], ["O", "2i", 0.3583, 0.4165, 0.1366], ["N", "2i", 0.0164, 0.3841, 0.7726], ["N", "2i", 0.0547, 0.7822, 0.0043], ["N", "2i", 0.1405, 0.2433, 0.1732], ["N", "2i", 0.1408, 0.489, 0.7243]], "relaxed_in": "r²SCAN+rVV10", "starting_structure": "a measured one from the Crystallography Open Database"}, "values": {"r²SCAN_gap_without_the_coupling_eV": 4.02, "r²SCAN_gap_with_the_coupling_eV": 4.02, "valence_top_at": "near k = (0.5, 0.08, −0.25)", "conduction_bottom_at": "zone-boundary point k = (0, 0.5, 0)", "valence_spin_splitting_meV": 0, "valence_spin_splitting_coefficient_α_eV_Å": 0, "conduction_spin_splitting_meV": 0, "conduction_spin_splitting_coefficient_α_eV_Å": 0}, "ground_state": {"method": "r²SCAN+rVV10", "program": "dft", "energy_above_hull_meV_per_atom": 200, "magnetic_order": "none"}, "notes_on_the_results": {"notes": ["Without the coupling, neither edge is a threefold level that lies clear of the other bands, so no split-off energy is given.", "The remaining notes are on the crystal's structure and ground state.", "Its volume ends 7% smaller and its cell's b ends 6% shorter than in the measured structure from which it began. The calculation leaves out thermal and zero-point expansion."]}, "run_times": {"this_property": ["r²SCAN single point, 2 runs (68 atoms): 5 s (18 k-points) and 13 s (72 k-points) on 16 vCPUs (AMD EPYC).", "r²SCAN single point with band energies, 2 runs (68 atoms, 18 k-points): 20 s (bands at 79 k-points) and 40 s (bands at 37 k-points) on 16 vCPUs.", "r²SCAN+SOC single point with band energies (68 atoms, 18 k-points, with a search for the band edges over many further k-points): 17 s on 16 vCPUs (AMD EPYC).", "Together these used 25 vCPU-minutes."]}}